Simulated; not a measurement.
{"formula": "Hf5Zr3N2", "space_group": "Ibam", "property": "orbital make-up of the electronic states", "method": {"name": "r²SCAN, with Löwdin's projections of the states", "program": "our DFT code", "known_error": "In our tests on 61 crystals, our DFT code and VASP agreed within 0.05 eV on a centre and 1 point on a share nine times in ten, but another choice of orbitals often changes a share by 10 to 60% of itself, and typically moves a centre by 0.1 eV, or by 0.3 for an early metal's d and 0.7 for a metal's p."}, "notes": ["Our DFT code projects the states on free atoms' orbitals, made orthogonal by Löwdin's method, and our own script averages over energy, so counts and shares are approximate.", "A shell's centre is the mean energy of the middle 80% of its filled states, over all its element's atoms, and its marks are the means around their 10% and 90% points. Its count includes its share of the bonds, so a formally empty shell has one too.", "What a shell has below the lowest energy that is counted, as in the 2s bands of N, O and F, is left out, so its count can be short.", "Energies are from the Fermi level, and states are counted down to −12 eV. A shell may have gaps between its marks, so its centre is a mean and needn't be a level. Weight in a distant band can pull a mark far out, and the centre too.", "Densities of states are of both spins, and are converged to about 5%, except beside narrow peaks and in dips. Those at the Fermi level are averaged over about 0.1 eV, so beside a steep edge they take in its tail.", "The rest of the states lies in shells that aren't named, such as most elements' outer s, or in no orbital, as between the atoms. Most metals' empty p shells aren't projected on, so their neighbours' counts and shares take in part of that weight.", "These states are calculated without spin–orbit coupling, which would split Hf 5d."], "caution": "The crystal's structure or ground state is in some doubt; see the notes after the results.", "structure": {"cell": {"a": 8.967, "b": 12.902, "c": 6.417}, "sites": [["Hf", "4a", 0, 0, 0.25], ["Hf", "8g", 0, 0.2542, 0.25], ["Hf", "8j", 0.2467, 0.1241, 0], ["Zr", "4b", 0.5, 0, 0.25], ["Zr", "8j", 0.2466, 0.8762, 0], ["N", "8j", 0.0031, 0.6264, 0]], "relaxed_in": "r²SCAN", "starting_structure": "a calculated one from the Alexandria database"}, "values": {"filled_shells": {"Hf 5d": {"electrons_per_atom": 2.9, "centre_eV": -1.65, "lower_mark_eV": -4.6, "upper_mark_eV": -0.3}, "Zr 4d": {"electrons_per_atom": 2.9, "centre_eV": -1.81, "lower_mark_eV": -5.2, "upper_mark_eV": -0.3}, "N 2p": {"electrons_per_atom": 4.1, "centre_eV": -5.01, "lower_mark_eV": -6.1, "upper_mark_eV": -2.7}}, "states_at_the_fermi_level_per_eV_per_atom": 0.83, "mean_states_per_eV_per_atom_in_ranges_from_the_fermi_level": {"−1.5 to 0 eV": 0.89, "−0.3 to 0 eV": 0.74, "0 to 0.3 eV": 0.86, "0 to 1.5 eV": 0.75}, "shares_at_the_fermi_level_percent": {"Hf 5d": 53, "Zr 4d": 31, "N 2p": 2, "the rest": 13}, "states_at_the_fermi_level_per_eV_per_atom_of_its_element": {"Hf 5d": 0.88, "Zr 4d": 0.87, "N 2p": 0.098}}, "ground_state": {"method": "r²SCAN", "program": "our DFT code", "energy_above_hull_meV_per_atom": 117, "magnetic_order": "ferromagnetic", "kind_of_order_is_decided_in_this_method": false}, "notes_on_the_results": {"notes": ["Within 1.5 eV of the Fermi level the density of states, per eV and atom and averaged over about 0.1 eV, is highest (1.14) at −0.60 eV. It stays above half of that from −2.23 to +1.03 eV, which reaches beyond those 1.5 eV. Within 1.5 eV of the Fermi level it is lowest (0.54) at +1.10 eV.", "The remaining notes are on the crystal's structure and ground state.", "The magnetic order is undecided, since no order with opposed spins was tried. DFT often gives a metal weak moments that the real one lacks, so this one's may not be real."]}, "run_times": {"this_property": ["Our DFT code, r²SCAN single point with density of states (20 atoms, 7×7×7 k-mesh, 13×13×13 k-mesh for the density of states, spin-polarised): 5.4 min on 16 vCPUs (AMD EPYC)."]}}